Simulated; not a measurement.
{"formula": "WSe2", "space_group": "R3m", "property": "Pockels effect", "method": {"name": "r²SCAN perturbation theory for χ⁽²⁾, the Raman tensors and the Born charges, and r²SCAN+rVV10 finite displacements for the vibrations at Γ, in a clamped cell at 0 K and at low optical frequency", "program": "The DFT code, with our own scripts for combining those by Veithen, Gonze and Ghosez's formula", "known_error": "In our tests on three crystals whose gaps in r²SCAN are under 1.5 eV, CdSe's r was 0.9 times the measured one, GaAs's 1.4 times, and CuCl's had the wrong sign."}, "notes": ["r is in Voigt's notation, with x along a and z along c. Symmetry gives the entries that aren't listed, and all change sign in the inverted crystal.", "Each largest value is over all polarisations of the light and directions of the field. The field's sense, which isn't given, is the one that makes r positive, and its parts' signs follow that.", "A field E changes the refractive index n by −n³rE/2.", "The values leave out spin–orbit coupling.", "The remaining notes are on the crystal's structure and ground state.", "The gap in r²SCAN+rVV10 is typically 20 to 30% too narrow, by our tests.", "With spin–orbit coupling a gap in r²SCAN+rVV10 is usually too narrow, so it needn't be nearer the real one than the gap without."], "values": {"largest_r_pm_per_V": 1.23, "largest_n3r_pm_per_V": 26.7, "largest_n3r_over_the_permittivity_along_the_field_pm_per_V": 3.07, "of_the_largest_r": {"light_polarised": "along c", "field": "along c", "electrons_part_pm_per_V": 1.17, "ions_part_pm_per_V": 0.06, "clamped_permittivity_along_the_field": 6.35, "vibrations_that_give_most": [{"frequency_cm-1": 255, "part_pm_per_V": 0.04, "kinetic_energy": "100% on Se"}, {"frequency_cm-1": 308, "part_pm_per_V": 0.02, "kinetic_energy": "54% on Se and 46% on W"}]}, "of_the_largest_n3r": {"light_polarised": "at θ = 84° from z and φ = −30° from x", "field": "at θ = 81° from z and φ = −30° from x", "refractive_index": 3.774, "r_pm_per_V": 0.5, "electrons_part_pm_per_V": 0.41, "ions_part_pm_per_V": 0.09, "vibrations_that_give_most": [{"frequency_cm-1": 248, "part_pm_per_V": 0.09, "kinetic_energy": "54% on Se and 46% on W"}]}, "r_pm_per_V": {"r33": 1.23, "r22": 0.47, "r51": 0.14, "r13": 0.06}, "electrons_parts_pm_per_V": {"r33": 1.17, "r22": 0.38, "r51": 0.13, "r13": 0.06}, "ions_parts_pm_per_V": {"r33": 0.06, "r22": 0.09, "r51": 0.01, "r13": 0.01}, "refractive_indices_for_light_polarised": {"across c": 3.802, "along c": 2.513}}, "measured": ["Measured on WSe2 (2H, P63/mmc): refractive index 4.35 (single crystal, in the basal plane, 298 K, long-wavelength limit, interference fringes).", "Measured on WSe2 (P63/mmc): refractive index 4.5.", "Measured on WSe2 (P63/mmc): refractive index 3.99 (at 1550 nm, in the basal plane, spectroscopic ellipsometry).", "Measured on WSe2 (P63/mmc): refractive index 4.5 (at 589 nm, only one index listed)."], "structure": {"cell": {"a": 3.302, "c": 19.741}, "sites": [["W", "3a", 0, 0, 0], ["Se", "3a", 0, 0, 0.2491], ["Se", "3a", 0, 0, 0.4177]], "relaxed_in": "r²SCAN+rVV10", "starting_structure": "a calculated one from the Alexandria database"}, "ground_state": {"method": "r²SCAN+rVV10", "program": "dft", "energy_above_hull_meV_per_atom": 0, "magnetic_order": "none"}, "notes_on_the_results": {"notes": ["The electrons' response keeps r²SCAN's own gap, which is about 1.3 eV on its k-mesh, though a mesh can miss the band edges. The cell is clamped, as above its acoustic resonances, so the part that a piezoelectric strain adds is left out.", "The ratio of n³r to the clamped permittivity along the field is largest for about the same light and field as r."]}, "run_times": {"this_property": ["r²SCAN DFPT Raman tensors and χ⁽²⁾ with their ground state (3 atoms, 7×7×7 k-mesh, 14×14×14 k-mesh for the density and further k-points of its own for the field's response): 59 s on 16 vCPUs (AMD EPYC).", "r²SCAN+rVV10 finite-difference Γ-point phonons with their ground state (3 atoms, 256 k-points): 26 s on 4 vCPUs (AMD EPYC).", "r²SCAN DFPT permittivity and Born charges with their ground state (3 atoms, 256 k-points, further k-points of its own for the field's response): 20 s on 4 vCPUs (AMD EPYC).", "Together these used 19 vCPU-minutes."]}}